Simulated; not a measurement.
{"formula": "Sr3Ge2O7", "space_group": "I4/mmm", "property": "effective masses", "method": {"name": "r²SCAN without spin–orbit coupling or phonons, as the bare bands' conductivity masses, averaged over each edge's carriers at 300 K", "program": "The DFT code and BoltzTraP2 26.3.1", "known_error": "In our tests against HSE06 with spin–orbit coupling, r²SCAN's mean masses were 8% off for the electrons of 12 semiconductors and 13% off for the holes of nine, which were mostly too light."}, "notes": ["A carrier's mass is the harmonic mean over directions.", "The distance to the next band is the least at one k-point, among the states within 0.1 eV of the edge.", "Coordinates of k are in the reciprocal axes of the conventional cell.", "The remaining notes are on the crystal's structure and ground state.", "The gap in r²SCAN is typically 20 to 30% too narrow, by our tests."], "structure": {"cell": {"a": 3.823, "c": 19.938}, "sites": [["Sr", "2a", 0, 0, 0], ["Sr", "4e", 0, 0, 0.1838], ["Ge", "4e", 0, 0, 0.404], ["O", "2b", 0, 0, 0.5], ["O", "4e", 0, 0, 0.3094], ["O", "8g", 0, 0.5, 0.0947]], "relaxed_in": "r²SCAN", "starting_structure": "a calculated one from the Open Quantum Materials Database"}, "values": {"electron_mass_mₑ": 0.39, "electron_masses_by_direction_mₑ": {"in the ab plane": 0.32, "along c": 0.7}, "electron_density_of_states_mass_mₑ": 0.4, "effective_density_of_conduction_states_at_300_K_per_cm3": 6.4e+18, "conduction_bottom_at": "Γ", "distance_to_the_next_conduction_band_eV": 2.24, "hole_mass_mₑ": 2.7, "hole_masses_by_direction_mₑ": {"in the ab plane": 3.5, "along c": 1.9}, "hole_density_of_states_mass_mₑ": 4.9, "effective_density_of_valence_states_at_300_K_per_cm3": 2.7e+20, "valence_top_at": "zone-boundary point k = (0.5, 0.5, 0)", "distance_to_the_next_valence_band_eV": 0.0}, "ground_state": {"method": "r²SCAN", "program": "dft", "energy_above_hull_meV_per_atom": 76, "magnetic_order": "none"}, "run_times": {"this_property": ["r²SCAN single point with band energies, 3 runs (12 atoms, 72 k-points): from 5 s (bands at 1 k-point) to 10 s (bands at 58 k-points) on 4 vCPUs (AMD EPYC), summing to 22 s.", "r²SCAN single point with band energies, 4 runs (12 atoms, 72 k-points): from 4 s (bands at 184 k-points) to 11 s (bands at 320 k-points) on 16 vCPUs, summing to 31 s.", "BoltzTraP2, band interpolation and Boltzmann transport (12 atoms, 5 bands, 537 irreducible k-points): 40 s on 4 vCPUs (AMD EPYC).", "Together these used 12 vCPU-minutes."]}}